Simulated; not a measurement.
{"formula": "TlCeMgS3", "space_group": "Pnma", "property": "electric field gradients and quadrupole couplings", "method": {"name": "r²SCAN+rVV10", "program": "dft", "known_error": "In our tests on 74 crystals, none a known magnet or with a U, 83 quadrupole couplings lay typically 10% from the measured ones, but small ones can be far off, and in four salts with nearly degenerate d orbitals Fe's Mössbauer splittings were mostly 1.6 to 3 times too large."}, "notes": ["The gradients are for atoms at rest. Vzz is the tensor's principal value of largest size. A coupling is the size of eQVzz/h, for the isotope's tabulated quadrupole moment Q (Stone, IAEA, INDC(NDS)-0833, 2021). A site's number counts its element's sites in the structure's order.", "Spin–orbit coupling is left out, which can move the gradients at and beside Tl and Ce. In our tests it moved some heavy elements' by next to nothing, and Bi's in Bi₂Se₃ by over half.", "We haven't compared a gradient at Tl with measurement, so the known error doesn't cover it.", "The gradients are those of the magnetic state, whose order, uneven filling of the orbitals or slight distortion can give a site a gradient or an asymmetry that the structure's symmetry forbids. Where it makes a site's atoms differ, the largest is given. An NQR line leaves out the hyperfine field of that order, which would split it.", "The remaining notes are on the crystal's structure and ground state.", "r²SCAN leaves the 4f electron of trivalent Ce at the Fermi level, which can make an insulator a metal. A partly filled 4f shell has several states in r²SCAN, and a calculation can end in one that is up to 0.1 eV per atom above the lowest.", "r²SCAN+rVV10 can choose the wrong magnetic order, or give one to a crystal that really has none."], "caution": "Some of these results are doubtful; see the notes after them.", "values": {"sites": {"Tl": {"Vzz_1e21_V_per_m2": -6.51, "asymmetry": 0.16}, "Ce": {"Vzz_1e21_V_per_m2": null}, "Mg": {"Vzz_1e21_V_per_m2": 1.41, "asymmetry": 0.4, "Vzz_axis": "at 61° to its shortest bond (to S)", "isotope": "25Mg", "quadrupole_coupling_size_MHz": 6.77, "highest_NQR_line_MHz": 1.97}, "S1": {"Vzz_1e21_V_per_m2": 0.91, "asymmetry": 0.14, "isotope": "33S", "quadrupole_coupling_size_MHz": 1.53, "highest_NQR_line_MHz": 0.769}, "S2": {"Vzz_1e21_V_per_m2": 2.54, "asymmetry": 0.59, "isotope": "33S", "quadrupole_coupling_size_MHz": 4.26, "highest_NQR_line_MHz": 2.25}, "S3": {"Vzz_1e21_V_per_m2": 1.84, "asymmetry": 1.0, "isotope": "33S", "quadrupole_coupling_size_MHz": 3.08, "highest_NQR_line_MHz": 1.78}}}, "structure": {"cell": {"a": 11.53, "b": 4.288, "c": 11.975}, "sites": [["Tl", "4c", 0.1578, 0.25, 0.0115], ["Ce", "4c", 0.012, 0.25, 0.6698], ["Mg", "4c", 0.2498, 0.25, 0.298], ["S", "4c", 0.108, 0.25, 0.4451], ["S", "4c", 0.2788, 0.25, 0.7036], ["S", "4c", 0.456, 0.25, 0.3276]], "relaxed_in": "r²SCAN+rVV10", "starting_structure": "a calculated one from the Open Quantum Materials Database"}, "ground_state": {"method": "r²SCAN+rVV10", "program": "dft", "energy_above_hull_meV_per_atom": 56, "magnetic_order": "ferromagnetic", "kind_of_order_is_decided_in_this_method": false}, "notes_on_the_results": {"notes": ["In 10²¹ V/m², Vzz comes out as +7.19 (asymmetry 0.19) at Ce. That isn't given as a value, since the f shell may be partly filled, and this calculation can't be relied on for which of its orbitals are filled.", "Where the asymmetry is near 1, Vzz's sign and axis say little.", "The remaining notes are on the crystal's structure and ground state.", "The magnetic order is undecided, since the lowest states are too close to rank with confidence.", "The gap depends on the order: in r²SCAN+rVV10 and on the same k-points, another state, with opposed spins and no net moment, has a gap that is 0.08 eV wider.", "Beside the open 4f shell of trivalent Ce, the gap in r²SCAN+rVV10 usually opens at the 4f levels, and one of this size was typically a third of HSE06's in our tests."]}, "run_times": {"this_property": ["r²SCAN+rVV10 single point with electric field gradients (24 atoms, 96 k-points, spin-polarised): 3.4 min on 16 vCPUs (Intel Xeon)."]}}